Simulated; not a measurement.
{"formula": "TiMn2Ga3", "space_group": "Cmmm", "property": "relaxed structure and formation energy", "method": {"name": "r²SCAN", "program": "dft", "known_error": "On magnetic metals in our tests, it missed measured formation enthalpies by 0.08 eV per atom and volumes by 2% on average. Its competing phases and elements may have used any of our builds. Put on one zero, their energies agreed within 0.13 meV per atom in nine of ten, but about one magnetic run in fifty ended in another state."}, "notes": ["A learned potential took the relaxation's first steps, and DFT finished it. No distortion of lower symmetry was looked for, except any that an order of spins or orbitals brings, so the crystal may be unstable against one.", "The hull is built from a list of measured and predicted phases of these elements, in the same method. Most of those were relaxed by a learned potential and then loosely by DFT, which in a few left the potential's cell as it was.", "In our tests the cohesive energies of 22 transition metals missed by 0.4 eV per atom on average, and a compound carries its elements' errors in proportion.", "The states at the Fermi level are averaged over about 0.1 eV.", "A label such as Ga1 counts that element's sites, in the structure's order.", "The formation energy is relative to ω-Ti (lower in r²SCAN than its usual form), antiferromagnetic δ-Mn (lower in r²SCAN than its usual form) and α-Ga.", "Our list of phases has no other structure of this formula, so none was compared.", "r²SCAN can give a metal moments that are too large, or that the real one lacks, and can choose the wrong order.", "r²SCAN's large moments on Mn made several metals' volumes over 5% too large in our tests."], "caution": "Some of these results are doubtful; see the notes after them.", "structure": {"cell": {"a": 3.934, "b": 11.953, "c": 3.757}, "sites": [["Ti", "2a", 0, 0, 0], ["Mn", "4i", 0, 0.3303, 0], ["Ga", "2c", 0.5, 0, 0.5], ["Ga", "4j", 0, 0.1706, 0.5]], "relaxed_in": "r²SCAN", "before_relaxation": {"source": "a calculated one from the Alexandria database", "space_group": "Cmmm", "cell": {"a": 3.863, "b": 11.598, "c": 3.858}, "sites": [["Ti", "2a", 0, 0, 0], ["Mn", "4i", 0, 0.3299, 0], ["Ga", "2c", 0.5, 0, 0.5], ["Ga", "4j", 0, 0.1695, 0.5]]}}, "values": {"formation_energy_eV_per_atom": -0.331, "energy_above_hull_meV_per_atom": 17, "cohesive_energy_eV_per_atom": 3.61, "band_gap_eV": 0.0, "states_at_fermi_level_per_eV_per_atom": 0.3, "unenhanced_sommerfeld_coefficient_mJ_per_K2_per_mol_of_atoms": 0.71, "density_g_per_cm3": 6.9, "volume_Å3_per_atom": 14.72, "magnetic_order": "antiferromagnetic", "kind_of_order_is_decided_in_this_method": true, "net_moment_μB_per_formula_unit": 0.0, "dimensions_of_bonding": 3, "is_polar": false, "nearest_neighbours_Å": {"Mn–Ga": 2.68, "Ti–Ga": 2.72}, "neighbours": {"Ti": "8 Ga (4 at 2.72 and 4 at 2.77 Å) and 4 Mn at 2.83 Å [cuboctahedron]", "Mn": "8 Ga (2 at 2.68, 4 at 2.72 and 2 at 2.76 Å), 2 Mn at 2.75 Å and 2 Ti at 2.83 Å [cuboctahedron]", "Ga1": "4 Ti at 2.72 Å, 4 Mn at 2.76 Å and 4 Ga at 2.83 Å [cuboctahedron]", "Ga2": "6 Mn (2 at 2.68 and 4 at 2.72 Å), 4 Ga (2 at 2.73 and 2 at 2.83 Å) and 2 Ti at 2.77 Å [cuboctahedron]"}, "shortest_distances_of_other_pairs_Å": {"Ti–Ti": 3.76}, "lowest_mixture_of_other_formulas": [{"formula": "TiMnGa2", "space_group": "P4/mmm", "share_of_atoms": 0.667, "formation_energy_eV_per_atom": -0.404, "structure_is_from": "Alexandria"}, {"formula": "MnGa", "space_group": "P4/mmm", "share_of_atoms": 0.333, "formation_energy_eV_per_atom": -0.236, "structure_is_from": "the Materials Project"}], "energy_above_that_mixture_meV_per_atom": 17}, "notes_on_the_results": {"notes": ["Against the structure on which the magnetic orders were first compared, the lowest one's relaxation strains the crystal by up to 3.2%.", "Its electrons could fill whole bands, but these overlap the next by at least 1.14 eV."]}, "run_times": {"relaxation_and_ground_state": ["The learned potential PET-OMat, first guess at the structure, which DFT may not use (6 atoms): 9 s on 4 vCPUs (AMD EPYC).", "r²SCAN single point, 2 runs (6 atoms, spin-polarised): 31 s (120 k-points) and 49 s (378 k-points, light settings) on 4 vCPUs (Intel Xeon).", "r²SCAN relaxation, 3 runs (spin-polarised, 6 steps): from 13 s (6 atoms, 480 k-points) to 17 s (12 atoms, 288 k-points) on 16 vCPUs, summing to 44 s.", "r²SCAN single point, 13 runs (spin-polarised): from 17 s (6 atoms, 378 k-points, light settings) to 43 s (6 atoms, 972 k-points) on 4 vCPUs (Intel Xeon), summing to 5.8 min.", "r²SCAN single point, 6 runs (spin-polarised): from 10 s (24 atoms, 108 k-points, light settings) to 26 s (12 atoms, 270 k-points, light settings) on 16 vCPUs, summing to 91 s.", "r²SCAN single point with band energies (12 atoms, 540 k-points, bands at 204 k-points, spin-polarised): 17 s on 16 vCPUs (AMD EPYC).", "Together these used 70 vCPU-minutes."]}}